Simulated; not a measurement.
{"material": "amorphous Al₀.₅Ca₀.₅O₀.₇₆N₀.₃₃ on GaN", "family": "amorphous insulators on GaN and silicon carbide", "design": {"channel": "GaN", "host": "Ca", "guest": "Al", "share": 0.5, "nitrogen": 0.3}, "what": "one periodic stack of amorphous Al₀.₅Ca₀.₅O₀.₇₆N₀.₃₃ and GaN(0001), with two interfaces", "formula": "Al31Ca31Ga120H18N143O52", "method": "Quenched from the melt with the learned potential PET-MAD, and partly relaxed in r²SCAN with the channel's inner planes held. The barriers use this stack's line-up, HSE06 edges for the channel, and dielectric-dependent PBE0 edges for the vibrating glass. The channel is two mirrored halves, whose backs are capped with hydrogen and face each other across a gap.", "check_against_measurements": {"summary": "Barriers for holes were compared with 18 photoemission values from three groups, mostly of simple oxides on GaN. A change of insulator within one group's values was 0.63 eV off, against 1.03 eV for predicting no change, but among the metal oxides alone it was hardly better than predicting no change. Barriers for electrons failed the same check (1.6 eV off, no better than no change), and oxynitrides, the interface's own dipole and the other properties are unchecked.", "properties": {"barrier for holes": {"bar": "missed, with an error in a change of 0.63 eV, where 0.5 was allowed and predicting no change gives 1.03", "least_change_taken_as_resolved": "0.65 eV"}}, "failed": {"barrier for electrons": "an error in a change of 1.63 eV, against a bar of 0.50 and 1.60 for predicting no change"}}, "known_limit": "Against 12 measured cases on GaN and SiC, ten of this method's conduction edges were within about 0.8 eV, as often high as low. MgO's was about 3 eV too low, and that of an oxide of Al and Ti 1.5 eV too high. So a change in the barrier for electrons between insulators was no better than predicting none.", "caveats": ["By our own rule, a cell is partly crystallised if its cations' strongest Bragg peak is over half a perfect crystal's. Glassy ones have 0.15 to 0.4 of it, and some lie between.", "The hybrid's gaps of these glasses can miss those of real films by about 2 eV either way. Silica's is 9.9 eV against a measured 8.9 (Afanas'ev and Stesmans, 2000), and MgO's barriers on GaN are 2.3 eV for holes and 0.1 for electrons, against a measured 1.2 and 2.8 (Supardan and colleagues, 2019)."], "against_photoemission": "This very pair wasn't compared. In the check's Al₂O₃ on GaN, the insulator's conduction edge over the channel's valence edge is 0.13 eV above the median of 3 series of measurements (whose values span 0.8 eV), and the barrier for holes is within 0.1 eV of the median of 2 series of measurements (whose values span 0.8 eV). In the check's Al₀.₆₄Ti₀.₃₆O₁.₆₈ on GaN, the insulator's conduction edge over the channel's valence edge is 1.55 eV above one group's measured value, and the barrier for holes is 0.66 eV above one group's measured value. Nitrogen moves the valence edge, and this design may miss by another amount.", "quench_ps": 13.8, "partly_crystallised": false, "strongest_bragg_peak_of_the_cations": 0.172, "barriers_ev": {"electrons": 1.863, "holes": -0.668}, "r2scan_gap_at_one_k_point_ev": 0.65, "largest_force_left_ev_angstrom": 0.437, "structure_from_learned_potential": {"lattice_angstrom": [[9.567, 5.524, 0.0], [-9.567, 5.524, 0.0], [0.0, 0.0, 49.655]], "sites_fractional": [["Ga", 0.9907, 0.4993, 0.564], ["Ga", 0.1626, 0.8321, 0.5627], ["Ga", 0.9985, 0.9995, 0.5641], ["Ga", 0.1697, 0.3334, 0.5642], ["Ga", 0.3251, 0.6614, 0.5674], ["Ga", 0.3253, 0.1618, 0.5659], ["Ga", 0.4997, 0.5057, 0.5689], ["Ga", 0.6605, 0.8298, 0.5576], ["Ga", 0.4926, 0.0006, 0.5682], ["Ga", 0.6613, 0.3302, 0.566], ["Ga", 0.8314, 0.6666, 0.5625], ["Ga", 0.8285, 0.1673, 0.5578], ["N", 0.162, 0.6629, 0.5519], ["N", 0.3294, 0.9995, 0.5514], ["N", 0.1627, 0.1645, 0.5509], ["N", 0.3347, 0.5032, 0.5528], ["N", 0.4931, 0.8309, 0.5536], ["N", 0.4941, 0.3339, 0.5548], ["N", 0.6635, 0.6655, 0.5511], ["N", 0.8289, 0.999, 0.5518], ["N", 0.6605, 0.1639, 0.5519], ["N", 0.8256, 0.496, 0.5508], ["N", 0.9968, 0.834, 0.551], ["N", 0.9987, 0.3339, 0.5529], ["Ga", 0.1667, 0.6663, 0.5126], ["Ga", 0.333, 0.0007, 0.5127], ["Ga", 0.1674, 0.1666, 0.5123], ["Ga", 0.3349, 0.5014, 0.5134], ["Ga", 0.4961, 0.8331, 0.5128], ["Ga", 0.4986, 0.3336, 0.5141], ["Ga", 0.6656, 0.6638, 0.5117], ["Ga", 0.8346, 0.9998, 0.511], ["Ga", 0.6632, 0.1664, 0.5122], ["Ga", 0.8322, 0.4989, 0.5121], ["Ga", 0.0002, 0.8335, 0.512], ["Ga", 0.0024, 0.3357, 0.512], ["N", 0.0, 0.5, 0.4999], ["N", 0.1667, 0.8333, 0.4999], ["N", 0.0, 0.0, 0.4999], ["N", 0.1667, 0.3333, 0.4999], ["N", 0.3333, 0.6667, 0.4999], ["N", 0.3333, 0.1667, 0.4999], ["N", 0.5, 0.5, 0.4999], ["N", 0.6667, 0.8333, 0.4999], ["N", 0.5, 0.0, 0.4999], ["N", 0.6667, 0.3333, 0.4999], ["N", 0.8333, 0.6667, 0.4999], ["N", 0.8333, 0.1667, 0.4999], ["Ga", 0.0, 0.5, 0.4604], ["Ga", 0.1667, 0.8333, 0.4604], ["Ga", 0.0, 0.0, 0.4604], ["Ga", 0.1667, 0.3333, 0.4604], ["Ga", 0.3333, 0.6667, 0.4604], ["Ga", 0.3333, 0.1667, 0.4604], ["Ga", 0.5, 0.5, 0.4604], ["Ga", 0.6667, 0.8333, 0.4604], ["Ga", 0.5, 0.0, 0.4604], ["Ga", 0.6667, 0.3333, 0.4604], ["Ga", 0.8333, 0.6667, 0.4604], ["Ga", 0.8333, 0.1667, 0.4604], ["N", 0.1667, 0.6667, 0.4475], ["N", 0.3333, 1.0, 0.4475], ["N", 0.1667, 0.1667, 0.4475], ["N", 0.3333, 0.5, 0.4475], ["N", 0.5, 0.8333, 0.4475], ["N", 0.5, 0.3333, 0.4475], ["N", 0.6667, 0.6667, 0.4475], ["N", 0.8333, 1.0, 0.4475], ["N", 0.6667, 0.1667, 0.4475], ["N", 0.8333, 0.5, 0.4475], ["N", 0.0, 0.8333, 0.4475], ["N", 1.0, 0.3333, 0.4475], ["Ga", 0.1667, 0.6667, 0.4081], ["Ga", 0.3333, 1.0, 0.4081], ["Ga", 0.1667, 0.1667, 0.4081], ["Ga", 0.3333, 0.5, 0.4081], ["Ga", 0.5, 0.8333, 0.4081], ["Ga", 0.5, 0.3333, 0.4081], ["Ga", 0.6667, 0.6667, 0.4081], ["Ga", 0.8333, 1.0, 0.4081], ["Ga", 0.6667, 0.1667, 0.4081], ["Ga", 0.8333, 0.5, 0.4081], ["Ga", 0.0, 0.8333, 0.4081], ["Ga", 1.0, 0.3333, 0.4081], ["N", 0.0, 0.5, 0.3952], ["N", 0.1667, 0.8333, 0.3952], ["N", 0.0, 0.0, 0.3952], ["N", 0.1667, 0.3333, 0.3952], ["N", 0.3333, 0.6667, 0.3952], ["N", 0.3333, 0.1667, 0.3952], ["N", 0.5, 0.5, 0.3952], ["N", 0.6667, 0.8333, 0.3952], ["N", 0.5, 0.0, 0.3952], ["N", 0.6667, 0.3333, 0.3952], ["N", 0.8333, 0.6667, 0.3952], ["N", 0.8333, 0.1667, 0.3952], ["Ga", 0.0, 0.5, 0.3558], ["Ga", 0.1667, 0.8333, 0.3558], ["Ga", 0.0, 0.0, 0.3558], ["Ga", 0.1667, 0.3333, 0.3558], ["Ga", 0.3333, 0.6667, 0.3558], ["Ga", 0.3333, 0.1667, 0.3558], ["Ga", 0.5, 0.5, 0.3558], ["Ga", 0.6667, 0.8333, 0.3558], ["Ga", 0.5, 0.0, 0.3558], ["Ga", 0.6667, 0.3333, 0.3558], ["Ga", 0.8333, 0.6667, 0.3558], ["Ga", 0.8333, 0.1667, 0.3558], ["N", 0.1667, 0.6667, 0.3429], ["N", 0.3333, 1.0, 0.3429], ["N", 0.1667, 0.1667, 0.3429], ["N", 0.3333, 0.5, 0.3429], ["N", 0.5, 0.8333, 0.3429], ["N", 0.5, 0.3333, 0.3429], ["N", 0.6667, 0.6667, 0.3429], ["N", 0.8333, 1.0, 0.3429], ["N", 0.6667, 0.1667, 0.3429], ["N", 0.8333, 0.5, 0.3429], ["N", 0.0, 0.8333, 0.3429], ["N", 1.0, 0.3333, 0.3429], ["H", 0.3333, 1.0, 0.3224], ["H", 0.1667, 0.1667, 0.3224], ["H", 0.3333, 0.5, 0.3224], ["H", 0.5, 0.8333, 0.3224], ["H", 0.6667, 0.6667, 0.3224], ["H", 0.6667, 0.1667, 0.3224], ["H", 0.8333, 0.5, 0.3224], ["H", 0.0, 0.8333, 0.3224], ["H", 1.0, 0.3333, 0.3224], ["Ga", 0.0101, 0.5076, 0.0014], ["Ga", 0.1743, 0.8373, 0.9981], ["Ga", 0.9829, 0.9897, 0.9991], ["Ga", 0.1674, 0.3323, 0.0062], ["Ga", 0.3419, 0.6706, 0.9989], ["Ga", 0.3385, 0.166, 0.9982], ["Ga", 0.5066, 0.5061, 0.9985], ["Ga", 0.6961, 0.8444, 0.9991], ["Ga", 0.512, 0.002, 0.9991], ["Ga", 0.6762, 0.3324, 0.9957], ["Ga", 0.8368, 0.6672, 0.007], ["Ga", 0.8399, 0.1696, 0.9988], ["N", 0.1764, 0.6731, 0.0131], ["N", 0.3402, 0.0018, 0.0125], ["N", 0.1641, 0.1602, 0.0102], ["N", 0.3368, 0.5003, 0.0125], ["N", 0.5148, 0.833, 0.0109], ["N", 0.5054, 0.3359, 0.0105], ["N", 0.6707, 0.6683, 0.014], ["N", 0.8392, 0.0121, 0.0163], ["N", 0.6733, 0.1699, 0.0127], ["N", 0.8393, 0.5008, 0.0133], ["N", 0.0067, 0.8353, 0.013], ["N", 0.0049, 0.3394, 0.0139], ["Ga", 0.1683, 0.6682, 0.0521], ["Ga", 0.3347, 0.0001, 0.0516], ["Ga", 0.1664, 0.1637, 0.0521], ["Ga", 0.3354, 0.502, 0.0526], ["Ga", 0.5029, 0.8343, 0.0512], ["Ga", 0.5017, 0.3335, 0.0507], ["Ga", 0.6655, 0.6673, 0.0532], ["Ga", 0.8334, 0.0016, 0.0536], ["Ga", 0.6675, 0.167, 0.0515], ["Ga", 0.8329, 0.4976, 0.0529], ["Ga", 0.003, 0.8352, 0.0528], ["Ga", 0.9982, 0.3329, 0.0531], ["N", 0.0, 0.5, 0.0652], ["N", 0.1667, 0.8333, 0.0652], ["N", 0.0, 0.0, 0.0652], ["N", 0.1667, 0.3333, 0.0652], ["N", 0.3333, 0.6667, 0.0652], ["N", 0.3333, 0.1667, 0.0652], ["N", 0.5, 0.5, 0.0652], ["N", 0.6667, 0.8333, 0.0652], ["N", 0.5, 0.0, 0.0652], ["N", 0.6667, 0.3333, 0.0652], ["N", 0.8333, 0.6667, 0.0652], ["N", 0.8333, 0.1667, 0.0652], ["Ga", 0.0, 0.5, 0.1046], ["Ga", 0.1667, 0.8333, 0.1046], ["Ga", 0.0, 0.0, 0.1046], ["Ga", 0.1667, 0.3333, 0.1046], ["Ga", 0.3333, 0.6667, 0.1046], ["Ga", 0.3333, 0.1667, 0.1046], ["Ga", 0.5, 0.5, 0.1046], ["Ga", 0.6667, 0.8333, 0.1046], ["Ga", 0.5, 0.0, 0.1046], ["Ga", 0.6667, 0.3333, 0.1046], ["Ga", 0.8333, 0.6667, 0.1046], ["Ga", 0.8333, 0.1667, 0.1046], ["N", 0.1667, 0.6667, 0.1175], ["N", 0.3333, 1.0, 0.1175], ["N", 0.1667, 0.1667, 0.1175], ["N", 0.3333, 0.5, 0.1175], ["N", 0.5, 0.8333, 0.1175], ["N", 0.5, 0.3333, 0.1175], ["N", 0.6667, 0.6667, 0.1175], ["N", 0.8333, 1.0, 0.1175], ["N", 0.6667, 0.1667, 0.1175], ["N", 0.8333, 0.5, 0.1175], ["N", 0.0, 0.8333, 0.1175], ["N", 1.0, 0.3333, 0.1175], ["Ga", 0.1667, 0.6667, 0.1569], ["Ga", 0.3333, 1.0, 0.1569], ["Ga", 0.1667, 0.1667, 0.1569], ["Ga", 0.3333, 0.5, 0.1569], ["Ga", 0.5, 0.8333, 0.1569], ["Ga", 0.5, 0.3333, 0.1569], ["Ga", 0.6667, 0.6667, 0.1569], ["Ga", 0.8333, 1.0, 0.1569], ["Ga", 0.6667, 0.1667, 0.1569], ["Ga", 0.8333, 0.5, 0.1569], ["Ga", 0.0, 0.8333, 0.1569], ["Ga", 1.0, 0.3333, 0.1569], ["N", 0.0, 0.5, 0.1698], ["N", 0.1667, 0.8333, 0.1698], ["N", 0.0, 0.0, 0.1698], ["N", 0.1667, 0.3333, 0.1698], ["N", 0.3333, 0.6667, 0.1698], ["N", 0.3333, 0.1667, 0.1698], ["N", 0.5, 0.5, 0.1698], ["N", 0.6667, 0.8333, 0.1698], ["N", 0.5, 0.0, 0.1698], ["N", 0.6667, 0.3333, 0.1698], ["N", 0.8333, 0.6667, 0.1698], ["N", 0.8333, 0.1667, 0.1698], ["Ga", 0.0, 0.5, 0.2092], ["Ga", 0.1667, 0.8333, 0.2092], ["Ga", 0.0, 0.0, 0.2092], ["Ga", 0.1667, 0.3333, 0.2092], ["Ga", 0.3333, 0.6667, 0.2092], ["Ga", 0.3333, 0.1667, 0.2092], ["Ga", 0.5, 0.5, 0.2092], ["Ga", 0.6667, 0.8333, 0.2092], ["Ga", 0.5, 0.0, 0.2092], ["Ga", 0.6667, 0.3333, 0.2092], ["Ga", 0.8333, 0.6667, 0.2092], ["Ga", 0.8333, 0.1667, 0.2092], ["N", 0.1667, 0.6667, 0.2221], ["N", 0.3333, 1.0, 0.2221], ["N", 0.1667, 0.1667, 0.2221], ["N", 0.3333, 0.5, 0.2221], ["N", 0.5, 0.8333, 0.2221], ["N", 0.5, 0.3333, 0.2221], ["N", 0.6667, 0.6667, 0.2221], ["N", 0.8333, 1.0, 0.2221], ["N", 0.6667, 0.1667, 0.2221], ["N", 0.8333, 0.5, 0.2221], ["N", 0.0, 0.8333, 0.2221], ["N", 1.0, 0.3333, 0.2221], ["H", 0.3333, 1.0, 0.2426], ["H", 0.1667, 0.1667, 0.2426], ["H", 0.3333, 0.5, 0.2426], ["H", 0.5, 0.8333, 0.2426], ["H", 0.6667, 0.6667, 0.2426], ["H", 0.6667, 0.1667, 0.2426], ["H", 0.8333, 0.5, 0.2426], ["H", 0.0, 0.8333, 0.2426], ["H", 1.0, 0.3333, 0.2426], ["N", 0.1529, 0.204, 0.7835], ["O", 0.9037, 0.5627, 0.8478], ["Al", 0.3508, 0.9918, 0.9505], ["N", 0.8458, 0.0247, 0.6978], ["Ca", 0.5603, 0.3223, 0.8606], ["Al", 0.605, 0.4595, 0.6728], ["O", 0.7311, 0.5577, 0.8029], ["O", 0.1896, 0.3181, 0.5997], ["N", 0.193, 0.2483, 0.8777], ["O", 0.8098, 0.7388, 0.9066], ["Al", 0.6476, 0.6295, 0.6317], ["Al", 0.2946, 0.3879, 0.7776], ["Al", 0.9611, 0.9655, 0.7147], ["O", 0.2785, 0.1177, 0.603], ["O", 0.7025, 0.9299, 0.9222], ["Al", 0.2469, 0.7877, 0.668], ["O", 0.8633, 0.1663, 0.8303], ["Ca", 0.5438, 0.3755, 0.9428], ["Ca", 0.7204, 0.7713, 0.6858], ["Al", 0.2474, 0.6171, 0.8897], ["N", 0.3198, 0.7588, 0.8124], ["Ca", 0.2773, 0.2627, 0.8301], ["O", 0.3431, 0.1499, 0.9606], ["Al", 0.4201, 0.6245, 0.6829], ["Al", 0.5309, 0.2028, 0.8022], ["Al", 0.8195, 0.4776, 0.8171], ["O", 0.4552, 0.4452, 0.7942], ["Ca", 0.5199, 0.8586, 0.6307], ["N", 0.1084, 0.1757, 0.6499], ["O", 0.3339, 0.7701, 0.8692], ["O", 0.4771, 0.2813, 0.6703], ["N", 0.5646, 0.2926, 0.7657], ["Ca", 0.8867, 0.3909, 0.8764], ["Al", 0.8163, 0.9007, 0.9009], ["O", 0.0249, 0.5116, 0.9634], ["O", 0.0042, 0.2625, 0.7402], ["Ca", 0.1274, 0.5755, 0.8325], ["O", 0.6903, 0.3407, 0.6022], ["Al", 0.3653, 0.4108, 0.883], ["O", 0.4812, 0.0383, 0.7838], ["O", 0.9117, 0.0031, 0.7496], ["Ca", 0.3465, 0.9913, 0.8738], ["O", 0.5217, 0.5593, 0.6044], ["Al", 0.1756, 0.6692, 0.9498], ["N", 0.1511, 0.1066, 0.7186], ["Ca", 0.2543, 0.1161, 0.6736], ["Ca", 0.7878, 0.3543, 0.7273], ["Ca", 0.9832, 0.2959, 0.7908], ["Al", 0.0952, 0.1668, 0.7485], ["Ca", 0.5068, 0.6925, 0.9365], ["Ca", 0.8513, 0.0534, 0.6503], ["O", 0.9521, 0.4081, 0.6972], ["Ca", 0.9361, 0.5888, 0.6814], ["Ca", 0.1822, 0.8891, 0.73], ["Al", 0.1412, 0.1567, 0.6154], ["O", 0.186, 0.6651, 0.7585], ["Al", 0.0527, 0.0666, 0.8804], ["O", 0.1345, 0.9592, 0.8802], ["Ca", 0.574, 0.1875, 0.6397], ["N", 0.6966, 0.2924, 0.8212], ["N", 0.5272, 0.5767, 0.6616], ["O", 0.108, 0.6567, 0.6478], ["Al", 0.3055, 0.9756, 0.6161], ["N", 0.908, 0.7839, 0.7096], ["O", 0.5185, 0.7051, 0.7126], ["O", 0.4011, 0.767, 0.6693], ["Ca", 0.3048, 0.4512, 0.636], ["O", 0.1641, 0.6498, 0.9154], ["Ca", 0.0637, 0.2731, 0.6898], ["N", 0.7513, 0.5426, 0.6461], ["O", 0.1558, 0.8189, 0.6006], ["O", 0.6486, 0.0495, 0.6559], ["N", 0.8765, 0.186, 0.9616], ["O", 0.354, 0.4468, 0.7439], ["O", 0.4597, 0.4659, 0.8521], ["O", 0.896, 0.5708, 0.7465], ["N", 0.7155, 0.3484, 0.959], ["O", 0.4573, 0.3421, 0.9012], ["Al", 0.7898, 0.6243, 0.7288], ["N", 0.8751, 0.9453, 0.8652], ["O", 0.7627, 0.8718, 0.8091], ["Al", 0.0246, 0.6424, 0.7712], ["O", 0.7482, 0.8181, 0.6374], ["O", 0.8865, 0.3248, 0.9162], ["O", 0.5215, 0.5408, 0.9626], ["N", 0.1781, 0.8342, 0.9596], ["N", 0.8428, 0.8897, 0.9698], ["O", 0.2166, 0.48, 0.7931], ["N", 0.6856, 0.1002, 0.742], ["Al", 0.3016, 0.659, 0.7824], ["Ca", 0.9555, 0.8054, 0.9416], ["Ca", 0.5599, 0.9754, 0.6982], ["O", 0.0735, 0.8181, 0.778], ["Ca", 0.2731, 0.9381, 0.8025], ["O", 0.1715, 0.7393, 0.6999], ["Ca", 0.9538, 0.9246, 0.7869], ["Ca", 0.2581, 0.1397, 0.9167], ["Ca", 0.9358, 0.7585, 0.8703], ["N", 0.4743, 0.0047, 0.6044], ["Ca", 0.6126, 0.9327, 0.7853], ["Al", 0.8753, 0.3492, 0.9508], ["O", 0.9781, 0.522, 0.6014], ["O", 0.9928, 0.0099, 0.6007], ["N", 0.9881, 0.0464, 0.9179], ["Ca", 0.9639, 0.8305, 0.6281], ["Ca", 0.1526, 0.5424, 0.7188], ["Ca", 0.0844, 0.3203, 0.9115], ["N", 0.6084, 0.9584, 0.8379], ["Al", 0.695, 0.152, 0.8415], ["Al", 0.6077, 0.4657, 0.7768], ["Al", 0.5011, 0.621, 0.7437], ["Al", 0.1403, 0.6574, 0.6142], ["Ca", 0.4378, 0.291, 0.7228], ["O", 0.4702, 0.7117, 0.7694], ["O", 0.3234, 0.6631, 0.9619], ["O", 0.8254, 0.659, 0.599], ["Ca", 0.6418, 0.1138, 0.9227], ["O", 0.3529, 0.5462, 0.9013], ["O", 0.6525, 0.6085, 0.7527], ["O", 0.4194, 0.0622, 0.7248], ["O", 0.397, 0.0399, 0.9164], ["O", 0.2894, 0.6483, 0.6045], ["Al", 0.8114, 0.5059, 0.6146], ["N", 0.2864, 0.9521, 0.6518], ["O", 0.6647, 0.1949, 0.8746], ["Ca", 0.5873, 0.63, 0.8207], ["O", 0.5025, 0.9971, 0.9623], ["N", 0.3939, 0.1378, 0.8299], ["O", 0.1157, 0.4785, 0.8711], ["O", 0.9695, 0.5125, 0.7971], ["Al", 0.8387, 0.0989, 0.7313], ["Al", 0.8607, 0.0296, 0.9455], ["Al", 0.4334, 0.8255, 0.8402], ["O", 0.2537, 0.482, 0.6841], ["Al", 0.5374, 0.1209, 0.7521], ["Al", 0.7888, 0.9799, 0.8378], ["N", 0.6829, 0.4784, 0.7061]]}, "structure_after_r2scan": {"lattice_angstrom": [[9.567, 5.524, 0.0], [-9.567, 5.524, 0.0], [0.0, 0.0, 49.655]], "sites_fractional": [["Ga", 0.9916, 0.4999, 0.5647], ["Ga", 0.1627, 0.8323, 0.5633], ["Ga", 0.9987, 0.9994, 0.5643], ["Ga", 0.1714, 0.3335, 0.5666], ["Ga", 0.3259, 0.6635, 0.5676], ["Ga", 0.3251, 0.161, 0.5665], ["Ga", 0.5005, 0.5048, 0.5696], ["Ga", 0.661, 0.8297, 0.5584], ["Ga", 0.4938, 0.0019, 0.5681], ["Ga", 0.6624, 0.3304, 0.5665], ["Ga", 0.8319, 0.6668, 0.5633], ["Ga", 0.8299, 0.1682, 0.5585], ["N", 0.1617, 0.6635, 0.5518], ["N", 0.3287, 0.9993, 0.5514], ["N", 0.1636, 0.166, 0.5514], ["N", 0.3347, 0.5028, 0.5536], ["N", 0.4942, 0.8317, 0.5533], ["N", 0.4945, 0.3329, 0.5549], ["N", 0.6639, 0.6653, 0.5514], ["N", 0.8294, 0.9994, 0.5517], ["N", 0.6625, 0.1654, 0.5518], ["N", 0.8267, 0.4966, 0.551], ["N", 0.9971, 0.8338, 0.5511], ["N", 0.0009, 0.3348, 0.5534], ["Ga", 0.1666, 0.6665, 0.5129], ["Ga", 0.3327, 0.0007, 0.5129], ["Ga", 0.1677, 0.1672, 0.5129], ["Ga", 0.3346, 0.501, 0.5141], ["Ga", 0.4963, 0.8331, 0.513], ["Ga", 0.4986, 0.3334, 0.5145], ["Ga", 0.6656, 0.6638, 0.5122], ["Ga", 0.8344, 0.9999, 0.5113], ["Ga", 0.6636, 0.1667, 0.5125], ["Ga", 0.8323, 0.499, 0.5125], ["Ga", 0.0003, 0.8334, 0.5124], ["Ga", 0.003, 0.3359, 0.5127], ["N", 0.0, 0.5, 0.4999], ["N", 0.1667, 0.8333, 0.4999], ["N", 0.0, 0.0, 0.4999], ["N", 0.1667, 0.3333, 0.4999], ["N", 0.3333, 0.6667, 0.4999], ["N", 0.3333, 0.1667, 0.4999], ["N", 0.5, 0.5, 0.4999], ["N", 0.6667, 0.8333, 0.4999], ["N", 0.5, 0.0, 0.4999], ["N", 0.6667, 0.3333, 0.4999], ["N", 0.8333, 0.6667, 0.4999], ["N", 0.8333, 0.1667, 0.4999], ["Ga", 0.0, 0.5, 0.4604], ["Ga", 0.1667, 0.8333, 0.4604], ["Ga", 0.0, 0.0, 0.4604], ["Ga", 0.1667, 0.3333, 0.4604], ["Ga", 0.3333, 0.6667, 0.4604], ["Ga", 0.3333, 0.1667, 0.4604], ["Ga", 0.5, 0.5, 0.4604], ["Ga", 0.6667, 0.8333, 0.4604], ["Ga", 0.5, 0.0, 0.4604], ["Ga", 0.6667, 0.3333, 0.4604], ["Ga", 0.8333, 0.6667, 0.4604], ["Ga", 0.8333, 0.1667, 0.4604], ["N", 0.1667, 0.6667, 0.4475], ["N", 0.3333, 1.0, 0.4475], ["N", 0.1667, 0.1667, 0.4475], ["N", 0.3333, 0.5, 0.4475], ["N", 0.5, 0.8333, 0.4475], ["N", 0.5, 0.3333, 0.4475], ["N", 0.6667, 0.6667, 0.4475], ["N", 0.8333, 1.0, 0.4475], ["N", 0.6667, 0.1667, 0.4475], ["N", 0.8333, 0.5, 0.4475], ["N", 0.0, 0.8333, 0.4475], ["N", 1.0, 0.3333, 0.4475], ["Ga", 0.1667, 0.6667, 0.4081], ["Ga", 0.3333, 1.0, 0.4081], ["Ga", 0.1667, 0.1667, 0.4081], ["Ga", 0.3333, 0.5, 0.4081], ["Ga", 0.5, 0.8333, 0.4081], ["Ga", 0.5, 0.3333, 0.4081], ["Ga", 0.6667, 0.6667, 0.4081], ["Ga", 0.8333, 1.0, 0.4081], ["Ga", 0.6667, 0.1667, 0.4081], ["Ga", 0.8333, 0.5, 0.4081], ["Ga", 0.0, 0.8333, 0.4081], ["Ga", 1.0, 0.3333, 0.4081], ["N", 0.0, 0.5, 0.3952], ["N", 0.1667, 0.8333, 0.3952], ["N", 0.0, 0.0, 0.3952], ["N", 0.1667, 0.3333, 0.3952], ["N", 0.3333, 0.6667, 0.3952], ["N", 0.3333, 0.1667, 0.3952], ["N", 0.5, 0.5, 0.3952], ["N", 0.6667, 0.8333, 0.3952], ["N", 0.5, 0.0, 0.3952], ["N", 0.6667, 0.3333, 0.3952], ["N", 0.8333, 0.6667, 0.3952], ["N", 0.8333, 0.1667, 0.3952], ["Ga", 0.0, 0.5, 0.3558], ["Ga", 0.1667, 0.8333, 0.3558], ["Ga", 0.0, 0.0, 0.3558], ["Ga", 0.1667, 0.3333, 0.3558], ["Ga", 0.3333, 0.6667, 0.3558], ["Ga", 0.3333, 0.1667, 0.3558], ["Ga", 0.5, 0.5, 0.3558], ["Ga", 0.6667, 0.8333, 0.3558], ["Ga", 0.5, 0.0, 0.3558], ["Ga", 0.6667, 0.3333, 0.3558], ["Ga", 0.8333, 0.6667, 0.3558], ["Ga", 0.8333, 0.1667, 0.3558], ["N", 0.1667, 0.6667, 0.3429], ["N", 0.3333, 1.0, 0.3429], ["N", 0.1667, 0.1667, 0.3429], ["N", 0.3333, 0.5, 0.3429], ["N", 0.5, 0.8333, 0.3429], ["N", 0.5, 0.3333, 0.3429], ["N", 0.6667, 0.6667, 0.3429], ["N", 0.8333, 1.0, 0.3429], ["N", 0.6667, 0.1667, 0.3429], ["N", 0.8333, 0.5, 0.3429], ["N", 0.0, 0.8333, 0.3429], ["N", 1.0, 0.3333, 0.3429], ["H", 0.3333, 1.0, 0.3224], ["H", 0.1667, 0.1667, 0.3224], ["H", 0.3333, 0.5, 0.3224], ["H", 0.5, 0.8333, 0.3224], ["H", 0.6667, 0.6667, 0.3224], ["H", 0.6667, 0.1667, 0.3224], ["H", 0.8333, 0.5, 0.3224], ["H", 0.0, 0.8333, 0.3224], ["H", 1.0, 0.3333, 0.3224], ["Ga", 0.0092, 0.508, 0.0017], ["Ga", 0.1732, 0.8381, 0.998], ["Ga", 0.9827, 0.9888, 0.9988], ["Ga", 0.1649, 0.3322, 0.0056], ["Ga", 0.3405, 0.671, 0.9984], ["Ga", 0.338, 0.1662, 0.9985], ["Ga", 0.5053, 0.5066, 0.9989], ["Ga", 0.6963, 0.8437, 0.9986], ["Ga", 0.5108, 0.0027, 0.9987], ["Ga", 0.6761, 0.3325, 0.9963], ["Ga", 0.8373, 0.6696, 0.0053], ["Ga", 0.8388, 0.1682, 0.9999], ["N", 0.1763, 0.674, 0.0131], ["N", 0.3399, 0.0022, 0.0125], ["N", 0.1638, 0.1611, 0.0104], ["N", 0.335, 0.5006, 0.0124], ["N", 0.5143, 0.8336, 0.0105], ["N", 0.5047, 0.3364, 0.0108], ["N", 0.6708, 0.6686, 0.0138], ["N", 0.8385, 0.0096, 0.0164], ["N", 0.6717, 0.1687, 0.013], ["N", 0.839, 0.5031, 0.0132], ["N", 0.0068, 0.836, 0.0132], ["N", 0.0039, 0.3399, 0.0144], ["Ga", 0.1685, 0.6685, 0.0519], ["Ga", 0.3346, 1.0, 0.0515], ["Ga", 0.1661, 0.1638, 0.0518], ["Ga", 0.3349, 0.502, 0.0523], ["Ga", 0.5031, 0.8344, 0.0507], ["Ga", 0.5015, 0.3336, 0.0507], ["Ga", 0.6661, 0.6675, 0.0528], ["Ga", 0.8332, 0.0012, 0.0536], ["Ga", 0.6669, 0.1666, 0.0516], ["Ga", 0.833, 0.4986, 0.0525], ["Ga", 0.0025, 0.8348, 0.0525], ["Ga", 0.9985, 0.3333, 0.0532], ["N", 0.0, 0.5, 0.0652], ["N", 0.1667, 0.8333, 0.0652], ["N", 0.0, 0.0, 0.0652], ["N", 0.1667, 0.3333, 0.0652], ["N", 0.3333, 0.6667, 0.0652], ["N", 0.3333, 0.1667, 0.0652], ["N", 0.5, 0.5, 0.0652], ["N", 0.6667, 0.8333, 0.0652], ["N", 0.5, 0.0, 0.0652], ["N", 0.6667, 0.3333, 0.0652], ["N", 0.8333, 0.6667, 0.0652], ["N", 0.8333, 0.1667, 0.0652], ["Ga", 0.0, 0.5, 0.1046], ["Ga", 0.1667, 0.8333, 0.1046], ["Ga", 0.0, 0.0, 0.1046], ["Ga", 0.1667, 0.3333, 0.1046], ["Ga", 0.3333, 0.6667, 0.1046], ["Ga", 0.3333, 0.1667, 0.1046], ["Ga", 0.5, 0.5, 0.1046], ["Ga", 0.6667, 0.8333, 0.1046], ["Ga", 0.5, 0.0, 0.1046], ["Ga", 0.6667, 0.3333, 0.1046], ["Ga", 0.8333, 0.6667, 0.1046], ["Ga", 0.8333, 0.1667, 0.1046], ["N", 0.1667, 0.6667, 0.1175], ["N", 0.3333, 1.0, 0.1175], ["N", 0.1667, 0.1667, 0.1175], ["N", 0.3333, 0.5, 0.1175], ["N", 0.5, 0.8333, 0.1175], ["N", 0.5, 0.3333, 0.1175], ["N", 0.6667, 0.6667, 0.1175], ["N", 0.8333, 1.0, 0.1175], ["N", 0.6667, 0.1667, 0.1175], ["N", 0.8333, 0.5, 0.1175], ["N", 0.0, 0.8333, 0.1175], ["N", 1.0, 0.3333, 0.1175], ["Ga", 0.1667, 0.6667, 0.1569], ["Ga", 0.3333, 1.0, 0.1569], ["Ga", 0.1667, 0.1667, 0.1569], ["Ga", 0.3333, 0.5, 0.1569], ["Ga", 0.5, 0.8333, 0.1569], ["Ga", 0.5, 0.3333, 0.1569], ["Ga", 0.6667, 0.6667, 0.1569], ["Ga", 0.8333, 1.0, 0.1569], ["Ga", 0.6667, 0.1667, 0.1569], ["Ga", 0.8333, 0.5, 0.1569], ["Ga", 0.0, 0.8333, 0.1569], ["Ga", 1.0, 0.3333, 0.1569], ["N", 0.0, 0.5, 0.1698], ["N", 0.1667, 0.8333, 0.1698], ["N", 0.0, 0.0, 0.1698], ["N", 0.1667, 0.3333, 0.1698], ["N", 0.3333, 0.6667, 0.1698], ["N", 0.3333, 0.1667, 0.1698], ["N", 0.5, 0.5, 0.1698], ["N", 0.6667, 0.8333, 0.1698], ["N", 0.5, 0.0, 0.1698], ["N", 0.6667, 0.3333, 0.1698], ["N", 0.8333, 0.6667, 0.1698], ["N", 0.8333, 0.1667, 0.1698], ["Ga", 0.0, 0.5, 0.2092], ["Ga", 0.1667, 0.8333, 0.2092], ["Ga", 0.0, 0.0, 0.2092], ["Ga", 0.1667, 0.3333, 0.2092], ["Ga", 0.3333, 0.6667, 0.2092], ["Ga", 0.3333, 0.1667, 0.2092], ["Ga", 0.5, 0.5, 0.2092], ["Ga", 0.6667, 0.8333, 0.2092], ["Ga", 0.5, 0.0, 0.2092], ["Ga", 0.6667, 0.3333, 0.2092], ["Ga", 0.8333, 0.6667, 0.2092], ["Ga", 0.8333, 0.1667, 0.2092], ["N", 0.1667, 0.6667, 0.2221], ["N", 0.3333, 1.0, 0.2221], ["N", 0.1667, 0.1667, 0.2221], ["N", 0.3333, 0.5, 0.2221], ["N", 0.5, 0.8333, 0.2221], ["N", 0.5, 0.3333, 0.2221], ["N", 0.6667, 0.6667, 0.2221], ["N", 0.8333, 1.0, 0.2221], ["N", 0.6667, 0.1667, 0.2221], ["N", 0.8333, 0.5, 0.2221], ["N", 0.0, 0.8333, 0.2221], ["N", 1.0, 0.3333, 0.2221], ["H", 0.3333, 1.0, 0.2426], ["H", 0.1667, 0.1667, 0.2426], ["H", 0.3333, 0.5, 0.2426], ["H", 0.5, 0.8333, 0.2426], ["H", 0.6667, 0.6667, 0.2426], ["H", 0.6667, 0.1667, 0.2426], ["H", 0.8333, 0.5, 0.2426], ["H", 0.0, 0.8333, 0.2426], ["H", 1.0, 0.3333, 0.2426], ["N", 0.1592, 0.2107, 0.7847], ["O", 0.8978, 0.5698, 0.847], ["Al", 0.3476, 0.9932, 0.9499], ["N", 0.8407, 0.016, 0.6998], ["Ca", 0.5452, 0.3091, 0.8606], ["Al", 0.6042, 0.4566, 0.6727], ["O", 0.7335, 0.5678, 0.8018], ["O", 0.1877, 0.313, 0.6022], ["N", 0.1915, 0.2382, 0.8778], ["O", 0.7933, 0.7415, 0.9048], ["Al", 0.6515, 0.6305, 0.6323], ["Al", 0.2929, 0.3901, 0.7777], ["Al", 0.955, 0.9545, 0.7164], ["O", 0.2763, 0.1152, 0.6032], ["O", 0.6954, 0.9332, 0.9233], ["Al", 0.2476, 0.7869, 0.6683], ["O", 0.8546, 0.1636, 0.8272], ["Ca", 0.544, 0.3762, 0.9434], ["Ca", 0.7189, 0.7708, 0.6864], ["Al", 0.2348, 0.6135, 0.8898], ["N", 0.3157, 0.7609, 0.8129], ["Ca", 0.2649, 0.2527, 0.8295], ["O", 0.3404, 0.1507, 0.961], ["Al", 0.4193, 0.6189, 0.6827], ["Al", 0.5158, 0.1946, 0.8028], ["Al", 0.812, 0.4769, 0.817], ["O", 0.4531, 0.4435, 0.7944], ["Ca", 0.5099, 0.8558, 0.6317], ["N", 0.1055, 0.1496, 0.6519], ["O", 0.3254, 0.7659, 0.8696], ["O", 0.4588, 0.2904, 0.6643], ["N", 0.5539, 0.2874, 0.7661], ["Ca", 0.8843, 0.4379, 0.8836], ["Al", 0.8041, 0.9065, 0.9005], ["O", 0.0229, 0.5093, 0.964], ["O", 0.9932, 0.2436, 0.7424], ["Ca", 0.1198, 0.5687, 0.8323], ["O", 0.6939, 0.3421, 0.6025], ["Al", 0.3588, 0.4073, 0.883], ["O", 0.4655, 0.0331, 0.7835], ["O", 0.901, 0.9853, 0.752], ["Ca", 0.3105, 0.9711, 0.8744], ["O", 0.527, 0.5512, 0.6051], ["Al", 0.1693, 0.6675, 0.9497], ["N", 0.1435, 0.0929, 0.7213], ["Ca", 0.2545, 0.098, 0.6764], ["Ca", 0.7897, 0.3427, 0.7277], ["Ca", 0.9837, 0.2895, 0.7904], ["Al", 0.0832, 0.1442, 0.7523], ["Ca", 0.5006, 0.6856, 0.9352], ["Ca", 0.8484, 0.05, 0.6524], ["O", 0.9625, 0.409, 0.6989], ["Ca", 0.937, 0.5845, 0.6821], ["Ca", 0.1777, 0.8839, 0.732], ["Al", 0.1337, 0.1466, 0.6164], ["O", 0.1816, 0.6597, 0.7586], ["Al", 0.0446, 0.0605, 0.8812], ["O", 0.102, 0.9335, 0.8837], ["Ca", 0.5703, 0.1842, 0.6396], ["N", 0.68, 0.2944, 0.8217], ["N", 0.5348, 0.5806, 0.6625], ["O", 0.1046, 0.6624, 0.6481], ["Al", 0.3079, 0.9762, 0.6162], ["N", 0.8991, 0.7719, 0.7113], ["O", 0.5146, 0.7037, 0.7128], ["O", 0.3949, 0.7581, 0.6704], ["Ca", 0.3286, 0.3975, 0.643], ["O", 0.1493, 0.6468, 0.9153], ["Ca", 0.0648, 0.2602, 0.6937], ["N", 0.7544, 0.5426, 0.647], ["O", 0.1561, 0.8212, 0.6011], ["O", 0.646, 0.0471, 0.657], ["N", 0.8802, 0.1852, 0.9634], ["O", 0.3551, 0.4513, 0.7444], ["O", 0.4512, 0.4605, 0.8525], ["O", 0.8829, 0.5568, 0.7473], ["N", 0.7125, 0.3426, 0.9597], ["O", 0.4544, 0.3493, 0.9028], ["Al", 0.7784, 0.6061, 0.7279], ["N", 0.8678, 0.958, 0.8656], ["O", 0.7425, 0.8553, 0.8112], ["Al", 0.0171, 0.6291, 0.7711], ["O", 0.7508, 0.8184, 0.6378], ["O", 0.8789, 0.318, 0.9176], ["O", 0.5179, 0.5398, 0.9629], ["N", 0.1758, 0.8351, 0.9596], ["N", 0.8455, 0.8878, 0.9697], ["O", 0.2189, 0.4839, 0.7941], ["N", 0.6781, 0.0918, 0.7437], ["Al", 0.3003, 0.661, 0.783], ["Ca", 0.9714, 0.8296, 0.935], ["Ca", 0.5561, 0.9696, 0.6994], ["O", 0.0574, 0.802, 0.7779], ["Ca", 0.2545, 0.9319, 0.8019], ["O", 0.1713, 0.742, 0.7002], ["Ca", 0.8588, 0.8081, 0.7805], ["Ca", 0.2581, 0.1514, 0.9177], ["Ca", 0.9015, 0.761, 0.8653], ["N", 0.4783, 0.0102, 0.6041], ["Ca", 0.6043, 0.9367, 0.7871], ["Al", 0.8742, 0.3439, 0.9519], ["O", 0.981, 0.5228, 0.6019], ["O", 0.9874, 0.0056, 0.6005], ["N", 0.9799, 0.0468, 0.9182], ["Ca", 0.9646, 0.8322, 0.6294], ["Ca", 0.1651, 0.5485, 0.7181], ["Ca", 0.0674, 0.3114, 0.9066], ["N", 0.6036, 0.9696, 0.84], ["Al", 0.7025, 0.1669, 0.8422], ["Al", 0.6033, 0.4619, 0.7773], ["Al", 0.5, 0.6239, 0.7441], ["Al", 0.1425, 0.6596, 0.6148], ["Ca", 0.4266, 0.2882, 0.7257], ["O", 0.47, 0.714, 0.7701], ["O", 0.3204, 0.6646, 0.9614], ["O", 0.8296, 0.6603, 0.5996], ["Ca", 0.6409, 0.1191, 0.9207], ["O", 0.3368, 0.5382, 0.9012], ["O", 0.653, 0.6099, 0.753], ["O", 0.4169, 0.0625, 0.7239], ["O", 0.3882, 0.0422, 0.9157], ["O", 0.2959, 0.6645, 0.604], ["Al", 0.8138, 0.507, 0.6154], ["N", 0.3039, 0.9538, 0.6519], ["O", 0.6859, 0.2229, 0.8753], ["Ca", 0.5632, 0.6228, 0.8214], ["O", 0.4991, 0.0003, 0.962], ["N", 0.3779, 0.1228, 0.8312], ["O", 0.0969, 0.475, 0.8722], ["O", 0.9613, 0.503, 0.7974], ["Al", 0.8294, 0.0837, 0.7337], ["Al", 0.8568, 0.029, 0.9461], ["Al", 0.4281, 0.836, 0.8408], ["O", 0.2604, 0.4658, 0.6852], ["Al", 0.5305, 0.1178, 0.7521], ["Al", 0.7795, 0.9813, 0.8371], ["N", 0.6712, 0.4571, 0.7062]]}, "definitions": "The barrier for holes is the channel's valence edge less the insulator's, and that for electrons is the insulator's conduction edge less the channel's. By our own rule, the glass's valence edge passes over one filled level for every 20 anions, which in oxides usually puts it 0.2 to 0.7 eV under the highest, and with nitrogen can put it further. Its conduction edge passes over up to as many empty levels that are spread over fewer than ten atoms.", "run_times": ["r²SCAN and HSE06 on the channel's crystal (4 atoms): 11 s on 16 vCPUs (Intel Xeon).", "melt, quench and vibrations of the glass with PET-MAD, 6 runs (121 atoms): 930 to 2,177 s each on 4 vCPUs (AMD EPYC, Intel Xeon).", "r²SCAN relaxation of the glass in the DFT code, 6 runs (121 atoms): 100 to 358 s each on 16 vCPUs (AMD EPYC, Intel Xeon).", "levels of the glass in the DFT code, once with HSE06 and twice with dielectric-dependent PBE0, 6 runs (121 atoms): 218 to 533 s each on 16 vCPUs (AMD EPYC, Intel Xeon).", "melt and quench of the insulator on the channel with PET-MAD, 10 runs (305 atoms): 1,135 to 1,772 s each on 16 vCPUs (AMD EPYC, Intel Xeon).", "r²SCAN relaxation of the stack in the DFT code, 10 runs (395 atoms): 508 to 1,589 s each on 16 vCPUs (AMD EPYC, Intel Xeon)."]}